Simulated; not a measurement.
{"property": "capture of carriers at a defect's level", "host": "zinc-blende GaP", "formula": "GaP", "space_group": "F-43m", "defect": "an interstitial H", "symbol": "H_i", "level": "(+1/0)", "method": "Every value is calculated by DFT, and not measured, in our plane-wave PAW DFT code. Each is under its method's name: the screened hybrid HSE06; DD-r²SCAN, which is r²SCAN with a share of 1/ε∞ = 0.107 of unscreened exact exchange; the middle-range hybrid HISS; or plain r²SCAN, whose gap is too narrow. The cell has 216 sites, on r²SCAN's lattice, with one mean-value k-point and smooth cutoffs centred on 480 eV (HSE06 and HISS) and 510 eV (DD-r²SCAN and r²SCAN). Each charge's start came from a search of many sites, shapes and spins in r²SCAN and HSE06, on an earlier build. HSE06 relaxed those starts. To find two states that a downhill path joins, one charge's structure is then given the other charge and relaxed. Each method relaxed both states at those spins, and followed each along the line through the minima, with closed shells kept unpolarised. Lower electronic states were searched for at both minima's structures, and not at the other points. The points take a looser SCF tolerance than the default, which moved a test's energy by under 0.2 meV. Where the carrier leaves its orbital on the defect, the difference of the two curves is extended as a straight line. Levels have Kumagai and Oba's correction (Phys. Rev. B 89, 195205), and count from that method's own band edges. The ions beyond the cell are added, as a second vibration that a point charge displaces, to the relaxation energies, Huang–Rhys factors, light, barriers and cross-sections. Cross-sections follow Alkauskas, Yan and Van de Walle (Phys. Rev. B 90, 075202), on each method's anharmonic curves. All take HSE06's electron–phonon coupling with the bands within 26 meV of the edge, uncorrected for the cell's charge, and a point charge's Sommerfeld factor at HSE06's harmonic mean mass. That analysis is by our own code. There is no spin–orbit coupling, dispersion term, vibrational entropy or narrowing of the gap by vibrations.", "lab_check": {"result": "This kind missed most of the marks that were set before it was compared with measurements. Only its levels passed. The figures are HSE06's, mostly for Si, Ge and GaN, and no gate oxide or silicon nitride was checked.", "levels": "Passed in HSE06 and DD-r²SCAN, and missed in the other two. 55 of 57 were found, and missed by 0.13 eV on average (10% of the gap), and by up to 0.67. DD-r²SCAN's missed by 0.13, HISS's by 0.18 and r²SCAN's by 0.28. Differences within a host missed by 0.14 eV, which is 90% of their mean size, though those over 0.2 eV had the right sign in 93% of pairs. The only three in oxides (Ga₂O₃ and ZnO) were all about 0.4 eV too shallow (34 to 71% of their depth). HSE06's gaps of GaN and AlN are 8% too narrow, and the other hybrids' 5 to 16% too wide. Oxides' gaps may be further off.", "relaxation_energies": "Missed. 20 were too large by 0.17 eV on average (53% of the measured mean), as an offset and not a factor, and the other hybrids' were larger still. In GaN about 0.07 eV of that comes from how the measured ones are defined. Changes within a host were good to 28%, and those over 0.1 eV had the right sign in 96% of pairs. Ten phonon energies were 37% too low, largely as they leave out the ions beyond the cell.", "light": "Missed. All 16 energies were too low, by 0.45 eV on average (17%; DD-r²SCAN's missed by 12% and HISS's by 11%) and by up to 1.3 in ZnO, though changes over 0.2 eV within a host all had the right sign. Ten widths in GaN were within 11% on average, but their order was unreliable.", "cross_sections": "Missed badly. 30 of 44 got a value. The 16 that release under three times their relaxation energy were off by a median factor of 10, and by up to 10⁵. The other 14 were off by a median factor of about 6,000, and by up to 10¹⁰ or more, nearly all too low, as were all 7 at attractive centres.", "barriers": "Missed. The cross-sections' own had a value for only 11, which missed by 0.02 eV on average, or as much as their size. Of the 16 classical barriers on the curves, 8 were under 0.1 eV, and the rest were 0.12 to 2.3 eV. So a high barrier or a small cross-section here doesn't show that the real capture is slow."}, "known_error": "A random sample, of 69 levels of 25 defects, was repeated in HSE06 in a cell about twice as large, at one k-point. In gaps over 2 eV the levels moved by 0.3% of the gap on average, the relaxation energies by 1.5% of their mean and the barriers by 5% of theirs. In narrower gaps those were 1.3%, 7% and 27%, the last mostly in a few cases. Cross-sections typically moved under twofold, but at worst by over 10⁵ (in Ge). By the later, fuller set of those repeats, about one in nine distances between the minima, and one in seven Huang–Rhys factors, moved by 10% or more. Searching 26 crossings in all coordinates changed their barriers by about 20% of their mean, and lowered 5 by over 0.1 eV. In a small cell, VASP's HSE06 repeated 172 sums of the two relaxation energies to 0.3% of their mean in the wider gaps, and to 0.5% in the narrower. In one more it ended in another electronic state, and was 55% higher. A barrier that rests on an extended curve is rough. Searching 61 defects again, with three times the random moves, found a lower state at 7 of their 183 stable charges (4%).", "definitions": "Q is the mass-weighted distance along the straight line from the higher charge's minimum (x = 0) to the lower's (x = 1). A charge's relaxation energy is its energy at the other's structure above its own minimum. Its phonon energy is from the cell's curvature along Q about that minimum, and its Huang–Rhys factor counts the phonons in its relaxation. A barrier on the curves is the least classical energy at which the two states meet, with the carrier at its band's edge. Tunnelling or a crossing off the line can make a real activation energy far lower, and a repulsive centre's field adds to it. Marcus's is (released − λ)²/4λ, for the mean relaxation energy λ, where the two are within twofold. A capture is inverted if it releases more than the final charge's relaxation energy. Light's energies are vertical ones, between the level and that band's edge. They're given where they lie in the gap and both charges keep the carrier on the defect, and don't show that it glows. A width is at half height, for a Gaussian. It takes one vibration along the line for all those in the cell, and so is narrower than they would give wherever soft and stiff ones both take part. A cross-section is for direct capture by many phonons alone, into one final structure, and is the coefficient over √(3kT/m), with the density-of-states mass. It leaves out capture through excited or hydrogen-like states, other vibrations, Auger capture and light, so a real one can be far larger. The carrier is taken to be in its band, though many oxides trap holes by themselves. A host's atom between the sites, with an empty site beside it, has sometimes just swung aside by about 1 Å, with its bonds whole. A small v is a vacancy.", "notes_with_values_in_HSE06_unless_they_name_another_method": ["Some of these results are doubtful; see the notes after them."], "band_gap_eV": {"HSE06": 2.26, "DD-r²SCAN": 2.35, "HISS": 2.54, "r²SCAN": 1.85}, "level_above_valence_band_eV": {"HSE06": 1.18, "DD-r²SCAN": 1.15, "HISS": 1.42, "r²SCAN": 0.86}, "distance_between_the_minima_u½Å": {"HSE06": 3.5, "DD-r²SCAN": 3.44, "HISS": 3.73, "r²SCAN": 3.25}, "longest_move_of_an_atom_Å": {"HSE06": 0.39, "DD-r²SCAN": 0.38, "HISS": 0.42, "r²SCAN": 0.36}, "part_of_each_relaxation_energy_from_ions_beyond_the_cell_eV": 0.02, "states": [{"charge": 1, "net_spin_μB": 0, "structure_in_HSE06": "One H lies between the sites, with 1 P at 1.42 Å.", "relaxation_energy_eV": {"HSE06": 0.38, "DD-r²SCAN": 0.38, "HISS": 0.43, "r²SCAN": 0.34}, "phonon_energy_meV": {"HSE06": 16, "DD-r²SCAN": 16, "HISS": 16, "r²SCAN": 16}, "Huang_Rhys_factor": {"HSE06": 23.0, "DD-r²SCAN": 23.0, "HISS": 26.0, "r²SCAN": 20.0}}, {"charge": 0, "net_spin_μB": 1, "structure_in_HSE06": "One H lies between the sites, with 1 P at 1.50 Å.", "relaxation_energy_eV": {"HSE06": 0.41, "DD-r²SCAN": 0.41, "HISS": 0.45, "r²SCAN": 0.36}, "phonon_energy_meV": {"HSE06": 17, "DD-r²SCAN": 18, "HISS": 18, "r²SCAN": 17}, "Huang_Rhys_factor": {"HSE06": 23.0, "DD-r²SCAN": 22.0, "HISS": 25.0, "r²SCAN": 20.0}}], "electron_capture": {"reaction": "H_i(+1) + e⁻ → H_i(0)", "centre": "attractive", "energy_released_eV": {"HSE06": 1.08, "DD-r²SCAN": 1.2, "HISS": 1.12, "r²SCAN": 0.99}, "barrier_rests_on_an_extended_curve_in": "HSE06, DD-r²SCAN, HISS and r²SCAN", "barrier_on_the_curves_eV": {"HSE06": "0.3 to 1.1, by where the extension begins", "DD-r²SCAN": "0.4 to 1.3, by where the extension begins", "r²SCAN": "0.3 to 0.6, by where the extension begins"}, "Marcus's_barrier_eV": {"HSE06": 0.29, "DD-r²SCAN": 0.41, "HISS": 0.26, "r²SCAN": 0.29}, "emitted_light_eV": {"HSE06": 0.67, "DD-r²SCAN": 0.79, "HISS": 0.67, "r²SCAN": 0.63}, "its_width_at_0_K_eV": {"HSE06": 0.19, "DD-r²SCAN": 0.19, "HISS": 0.19, "r²SCAN": 0.18}, "absorbed_light_that_frees_the_carrier_eV": {"HSE06": 1.46, "DD-r²SCAN": 1.58, "HISS": 1.55, "r²SCAN": 1.33}, "doubts_on_the_cross_section": "An attractive centre often captures much faster through its hydrogen-like states.", "direct_multiphonon_cross_section_at_300_K_cm²": {"HISS": 9.3e-18}, "in_HSE06": {"coupling_eV_per_u½Å": 0.014, "coupling_taken_at": "H_i(0)", "Sommerfeld_factor_at_300_K": 7.9}}, "hole_capture": {"reaction": "H_i(0) + h⁺ → H_i(+1)", "centre": "neutral", "energy_released_eV": {"HSE06": 1.18, "DD-r²SCAN": 1.15, "HISS": 1.42, "r²SCAN": 0.86}, "Marcus's_barrier_eV": {"HSE06": 0.39, "DD-r²SCAN": 0.37, "HISS": 0.54, "r²SCAN": 0.18}, "emitted_light_eV": {"HSE06": 0.8, "DD-r²SCAN": 0.78, "HISS": 0.99, "r²SCAN": 0.52}, "its_width_at_0_K_eV": {"HSE06": 0.19, "DD-r²SCAN": 0.19, "HISS": 0.19, "r²SCAN": 0.18}, "absorbed_light_that_frees_the_carrier_eV": {"HSE06": 1.59, "DD-r²SCAN": 1.56, "HISS": 1.87, "r²SCAN": 1.22}, "doubts_on_the_cross_section": "In HSE06 the capture releases over three times its relaxation energy, where one vibration gives far too little, and other routes usually take over.", "direct_multiphonon_cross_section_at_300_K_cm²": {"HSE06": 1.7e-22, "DD-r²SCAN": 3.1e-22, "HISS": "under 1e-24", "r²SCAN": 2.5e-18}, "in_HSE06": {"coupling_eV_per_u½Å": 0.0087, "coupling_taken_at": "H_i(+1)", "Sommerfeld_factor_at_300_K": 1.0, "coefficient_at_300_K_cm³_per_s": 2.5e-15, "cross_section_cm²": {"150 K": "under 1e-24", "450 K": 7.3e-21}, "its_activation_energy_near_300_K_eV": 0.24}}, "agreement_between_methods": {"the_level_lies": {"in the gap's upper half": "HSE06 and HISS", "in the gap's lower half": "DD-r²SCAN and r²SCAN"}, "the_electron's_capture_is": {"inverted": "HSE06, DD-r²SCAN, HISS and r²SCAN"}, "the_hole's_capture_is": {"inverted": "HSE06, DD-r²SCAN, HISS and r²SCAN"}, "range_of_λ_among_the_hybrids_as_percent_of_its_mean": 12}, "atoms_in_HSE06": {"orbital_that_takes_the_carrier": "By Löwdin's projections at x = 0.5 and one k-point, which can make like atoms differ, it has 33% on Ga4 (mostly p) and 16% on H1 (mostly s), and 9% on the half of the atoms that is furthest from the defect.", "bonds_and_near_distances_that_change_most_Å_from_+1_to_0": ["P1–Ga4 2.940 → 2.635", "P1–H1 1.423 → 1.502", "P7–Ga4 2.308 → 2.368", "P6–Ga4 2.309 → 2.367", "Ga4–P5 2.309 → 2.367", "Ga1–P1 2.425 → 2.377"], "columns": "atom | place at x = 0, in Å from the defect's middle | move to x = 1, in Å | moments at x = 0 and 1, in μB | Bader charges likewise", "nearest_atoms": ["H1 | 0.00 0.00 0.00 | -0.10 -0.09 0.09 | 0.00 0.13 | -0.41 -0.35", "P1 | 0.83 0.82 -0.82 | -0.05 -0.05 0.05 | 0.00 0.13 | -0.34 -0.50", "Ga1 | -0.47 -0.47 -2.40 | 0.01 0.01 0.02 | 0.00 0.04 | 0.97 0.97", "Ga2 | -0.47 2.41 0.48 | 0.01 -0.02 -0.01 | 0.00 0.04 | 0.97 0.97", "Ga3 | 2.41 -0.47 0.48 | -0.02 0.01 -0.01 | 0.00 0.04 | 0.97 0.97", "P2 | -1.79 -1.80 -0.96 | 0.00 0.00 0.00 | 0.00 0.01 | -0.97 -0.96", "P3 | -1.79 0.96 1.80 | 0.00 0.00 0.00 | 0.00 0.01 | -0.97 -0.96", "P4 | 0.97 -1.80 1.80 | 0.00 0.00 0.00 | 0.00 0.01 | -0.97 -0.96", "Ga4 | 2.52 2.52 -2.52 | -0.22 -0.23 0.23 | 0.00 0.23 | 0.94 0.83", "P5 | 3.69 0.90 -3.68 | -0.02 0.03 0.02 | 0.00 0.04 | -0.95 -0.97", "P6 | 3.69 3.68 -0.90 | -0.02 -0.02 -0.03 | 0.00 0.04 | -0.95 -0.97", "P7 | 0.91 3.69 -3.69 | 0.04 -0.02 0.02 | 0.00 0.04 | -0.95 -0.97"]}, "curves_in_HSE06": {"columns": "x | Q in u½Å | the cell's energy in eV above its own minimum, of H_i(+1) | of H_i(0). Brackets mark a point that the curve leaves out, as one charge's electrons are changing their state there or before it, and a dash one that wasn't obtained.", "points": ["-2.49 | -8.70 | 2.607 | –", "-1.87 | -6.53 | 1.415 | –", "-1.26 | -4.39 | 0.616 | (1.229)", "-0.62 | -2.18 | 0.146 | (0.851)", "0.00 | 0.00 | 0.000 | 0.384", "0.25 | 0.87 | 0.023 | 0.226", "0.50 | 1.75 | 0.090 | 0.105", "0.75 | 2.62 | 0.202 | 0.027", "1.00 | 3.50 | 0.360 | 0.000", "1.58 | 5.53 | 0.917 | 0.161", "2.10 | 7.34 | 1.686 | 0.634", "2.58 | 9.03 | 2.707 | 1.444", "3.04 | 10.62 | 4.055 | 2.661"]}, "host_crystal": {"primitive_cell_Å": ["2.7260 -2.7260 0.0000", "-2.7260 0.0000 -2.7260", "2.7260 2.7260 0.0000"], "supercell_matrix": [[-3, -6, -3], [-3, 0, 3], [-3, 0, -3]], "nearest_image_Å": 16.4, "means_over_directions_in_r²SCAN": {"optical_permittivity": 9.38, "static_permittivity": 11.4, "mean_longitudinal_optical_phonon_meV": 49}, "masses_of_one_band_and_valley_in_HSE06": {"electron": {"density_of_states": 0.38, "harmonic_mean": 0.3}, "hole": {"density_of_states": 0.66, "harmonic_mean": 0.23}}}, "notes_on_the_results": {"notes_with_values_in_HSE06_unless_they_name_another_method": ["This H_i(+1) lies 0.45 eV above the lowest that was found at that charge, and so is metastable. The level between the two charges' lowest states is at 1.63 eV from the valence band's edge.", "H_i(0) is never the lowest charge (a negative U), by at least 0.34 eV: +1 and -1 are equal at 1.29 eV from the valence band's edge.", "In HSE06, DD-r²SCAN and r²SCAN the range of the electron's barrier includes an extension from a point at which two orbitals seem to mix, which tends to be too high.", "In this host bonds that should be equal can come out slightly unequal. "]}, "run_times": ["HSE06 relaxation and search for lower electronic states in our DFT code, 4 runs (217 atoms): 40 to 58 s each on one H100.", "HSE06 in our DFT code: both charges' relaxations, the points of both curves, and the searches for lower electronic states (217 atoms): 367 s on one H100.", "HSE06 relaxation of the perfect supercell, and band edges in the primitive cell, in our DFT code (216 atoms): 14 s on one H100.", "HSE06 electron–phonon couplings with the band edges in our DFT code (217 atoms): 616 s on one H100.", "DD-r²SCAN in our DFT code: both charges' relaxations, the points of both curves, and the searches for lower electronic states (217 atoms): 403 s on one H100.", "DD-r²SCAN relaxation of the perfect supercell, and band edges in the primitive cell, in our DFT code (216 atoms): 16 s on one H100.", "HISS in our DFT code: both charges' relaxations, the points of both curves, and the searches for lower electronic states (217 atoms): 464 s on one H100.", "HISS relaxation of the perfect supercell, and band edges in the primitive cell, in our DFT code (216 atoms): 29 s on one H100.", "r²SCAN in our DFT code: both charges' relaxations, the points of both curves, and the searches for lower electronic states (217 atoms): 2,572 s on 32 vCPUs (AMD EPYC 9755).", "r²SCAN relaxation of the perfect supercell, and band edges in the primitive cell, in our DFT code (216 atoms): 79 s on 32 vCPUs (AMD EPYC 9755)."]}